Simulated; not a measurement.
{"material": "amorphous SiO₂/largely crystalline HfO₂ with an oxide layer of 50% In and 50% Na", "family": "dipole layers between amorphous silica and largely crystalline hafnia", "design": {"dopant": "Na", "codopant": "In", "share": 50}, "added_cations_1e14_per_cm2": {"In": 3.63, "Na": 3.63}, "method": "Learned potentials made this structure. NEP89 quenched the two films, and PET-MAD relaxed them, and then, with every mass set to 25 u, melted the middle of the stack at 5000 K, held it at 3200 K for 4.5 ps, cooled it to 1400 K in 9 ps and then to 100 K, and relaxed it. r²SCAN at 500 eV (PAW, Γ point, dipole correction) then relaxed it for up to 12 steps, towards 0.12 eV/Å. Atoms tagged 0 stayed where the potentials put them, and those tagged 2 moved as one body. The undoped stacks' and crystalline oxides' values were calculated beforehand in the DFT code, with the same PAW files. A threshold shift is the vacuum step of a blank, which is the same stack with a layer of HfO₂, less this stack's.", "check_against_measurements": "This method missed its check: for six elements, differences between mean shifts were 0.32 V off, where 0.25 was allowed and predicting no change gives 0.44. That supports a large change's direction, and not its size. The other quantities are unchecked. No measured shift was compared for In. No measured shift was compared for Na.", "limits": "There is no silicon channel, gate metal or fixed charge, and the layer was put at the interface by hand. The potentials have no explicit long-range electrostatics. PET-MAD's energies favour large dipoles more than r²SCAN's do, so it probably exaggerates differences between layers. The slab's free faces can set its gap. The melt's height is fixed by an assumed volume for each oxide, which the added thickness mostly repeats.", "note": "This is one small glass. Its step scatters from glass to glass by 0.6 to 1.2 V, depending on the layer, so only the mean of many is a prediction. A state's shares are as the DFT code divides it among the atoms, and another division would give other shares.", "zero_of_the_shifts": "The blank only adds HfO₂ to HfO₂, which should shift nothing, yet its vacuum step lies 0.26 ± 0.05 V from that of the stack with no layer, for an unknown cause. So the zero of these shifts is unsure by about that much, and those from the blank were mostly more negative than the measured ones.", "threshold_shift_of_all_cells_V": {"mean": -0.918, "standard_error": 0.085, "cells": 128, "mean_from_the_stack_with_no_layer": -0.653}, "r2SCAN": {"vacuum_step_hafnia_less_silica_eV": -1.107, "slab_gap_eV": 2.672, "highest_filled_state_shares": {"O": 0.93, "Si": 0.05, "Hf": 0.0, "Na": 0.02, "In": 0.0}, "lowest_empty_state_shares": {"O": 0.53, "Si": 0.06, "Hf": 0.01, "Na": 0.02, "In": 0.38}, "threshold_shift_V": -0.755, "largest_force_left_eV_per_angstrom": 0.116, "dopants": {"In": {"effective_coordination_number": 4.56, "oxygen_bond_angstrom": 2.121, "share_of_its_oxygens_on_Si": 0.62, "share_of_its_oxygens_on_Hf": 0.31}, "Na": {"effective_coordination_number": 3.9, "oxygen_bond_angstrom": 2.389, "share_of_its_oxygens_on_Si": 0.76, "share_of_its_oxygens_on_Hf": 0.24}}, "Si_O_Si_bridges": 44, "oxygens_on_one_Si": 10, "O_O_bonds": 0}, "structure_from_the_learned_potentials": {"cell_angstrom": [10.5, 10.5, 28.0], "elements": "O O O O Si O Si O O O O O Si O O Si Si Si O Si Si O O O Si O Si O O Si O O O Si O O O O O Si Si O O Si O O O O O Si Si O O O O O O Si Si O Si O O O Si Si O O Si O O Si O Hf Hf O O O O O O O O O O O O Hf O O Hf Hf O O O Hf Hf O O Hf O Hf Hf O Hf Hf Hf Hf O O Hf O Hf O O O O O O O O O O Hf O O O O Hf Hf Hf Hf O O O O Hf O Hf O O Hf O O Na In O In Na O O O O In In O Na O O Na", "tags": "0100111100100001010001101111000100100000111011001000101111110001101011012121122222111221122212221112111211211122221211112111212221121222222121111111111111111111", "positions_angstrom": [[7.958, 3.794, 7.398], [6.37, 8.98, 9.832], [5.118, 6.359, 5.098], [9.864, 5.05, 5.847], [2.82, 9.748, 9.288], [0.794, 2.95, 9.566], [7.146, 8.182, 13.924], [5.519, 0.628, 11.051], [9.252, 0.925, 7.549], [0.346, 1.408, 5.416], [4.572, 5.622, 10.928], [6.62, 9.999, 7.412], [1.799, 3.466, 8.36], [5.679, 4.941, 7.186], [5.818, 0.955, 5.239], [1.557, 7.734, 11.228], [1.825, 1.175, 6.094], [6.893, 10.401, 10.616], [1.164, 7.209, 6.305], [4.845, 2.131, 5.789], [5.746, 4.946, 5.554], [6.096, 3.778, 9.442], [4.994, 3.18, 11.636], [1.703, 10.051, 6.099], [0.894, 1.584, 10.503], [6.226, 9.488, 13.738], [8.069, 6.24, 11.831], [7.083, 4.955, 11.507], [5.318, 7.782, 7.427], [0.31, 5.913, 6.879], [3.46, 8.271, 5.753], [10.218, 1.7, 11.731], [8.858, 8.914, 8.578], [5.643, 9.071, 8.361], [2.634, 8.953, 10.676], [2.117, 8.838, 8.178], [7.311, 4.863, 5.089], [4.976, 3.59, 5.037], [1.847, 2.175, 7.382], [2.095, 8.552, 6.579], [9.531, 7.529, 9.252], [0.543, 8.105, 12.485], [7.805, 0.682, 9.533], [9.296, 1.217, 5.92], [9.173, 5.785, 12.845], [3.289, 3.626, 8.976], [4.357, 10.012, 8.679], [9.771, 6.56, 7.904], [8.519, 6.826, 10.331], [6.4, 3.652, 7.87], [5.002, 7.804, 5.827], [8.697, 2.614, 5.344], [0.4, 7.888, 10.004], [8.28, 0.032, 5.37], [0.001, 0.324, 9.744], [8.042, 10.342, 11.841], [4.795, 5.917, 17.174], [9.158, 0.03, 8.877], [9.226, 0.757, 12.596], [1.991, 6.152, 10.724], [6.719, 10.214, 5.774], [3.318, 1.574, 5.516], [5.481, 2.404, 7.3], [10.172, 10.309, 13.544], [10.319, 8.683, 13.819], [8.514, 4.124, 5.901], [2.384, 0.782, 9.488], [6.064, 8.851, 5.15], [5.719, 4.433, 10.918], [8.764, 8.303, 14.162], [1.253, 4.799, 7.611], [3.192, 5.896, 11.838], [6.264, 2.462, 21.139], [8.891, 9.563, 18.835], [7.729, 2.46, 22.532], [2.407, 4.264, 18.881], [10.226, 4.18, 19.106], [1.011, 5.962, 21.142], [1.012, 9.467, 21.139], [1.014, 2.466, 21.148], [8.987, 9.476, 20.941], [3.775, 7.716, 22.898], [7.255, 9.129, 17.822], [7.662, 0.888, 18.868], [4.38, 1.472, 14.138], [6.581, 4.208, 22.961], [3.738, 9.477, 20.942], [1.014, 0.71, 17.645], [5.133, 2.494, 17.45], [3.774, 4.214, 22.908], [5.151, 7.711, 21.432], [7.734, 5.959, 22.53], [7.337, 4.076, 15.993], [1.336, 7.715, 22.951], [8.99, 2.463, 20.949], [5.145, 0.713, 21.431], [6.142, 4.368, 17.527], [2.409, 0.752, 19.086], [4.83, 9.5, 17.16], [10.395, 0.715, 21.434], [4.899, 0.641, 19.287], [5.941, 7.699, 17.178], [3.499, 9.443, 18.768], [6.587, 7.71, 22.957], [3.442, 6.005, 18.73], [6.125, 0.559, 17.583], [7.734, 9.464, 22.528], [3.538, 2.543, 18.779], [10.225, 0.726, 19.333], [2.271, 7.732, 18.817], [2.484, 5.962, 22.528], [6.261, 9.462, 21.142], [2.482, 2.464, 22.536], [9.021, 4.214, 22.905], [2.022, 2.46, 17.197], [1.33, 0.712, 22.96], [7.678, 3.999, 18.814], [2.16, 9.609, 17.134], [10.08, 6.139, 17.24], [7.22, 6.329, 17.955], [9.021, 0.712, 22.906], [9.731, 7.723, 19.314], [4.893, 4.279, 19.307], [8.917, 5.866, 18.823], [6.578, 0.713, 22.957], [9.845, 2.034, 17.166], [3.772, 0.715, 22.904], [1.333, 4.216, 22.963], [10.399, 7.715, 21.429], [8.911, 2.443, 18.89], [0.972, 7.824, 17.056], [10.398, 4.212, 21.437], [6.615, 7.463, 15.306], [8.988, 5.965, 20.945], [9.026, 7.716, 22.898], [3.741, 5.96, 20.945], [2.482, 9.467, 22.526], [3.738, 2.467, 20.95], [5.146, 4.209, 21.436], [2.082, 5.977, 16.978], [6.262, 5.958, 21.146], [0.931, 4.337, 17.224], [4.849, 7.734, 19.184], [7.158, 1.171, 15.99], [4.343, 9.167, 12.418], [6.329, 0.992, 14.079], [8.31, 1.738, 13.579], [3.415, 2.797, 13.056], [3.728, 5.837, 8.746], [3.005, 7.358, 12.475], [0.654, 8.157, 15.113], [10.176, 9.516, 17.354], [7.008, 7.307, 12.552], [8.783, 2.709, 15.431], [4.054, 1.963, 10.135], [2.844, 4.728, 12.905], [8.666, 5.918, 15.169], [10.492, 3.994, 15.476], [2.267, 1.912, 11.537], [0.588, 5.012, 13.409]]}, "structure_after_r2SCAN": {"cell_angstrom": [10.5, 10.5, 28.0], "elements": "O O O O Si O Si O O O O O Si O O Si Si Si O Si Si O O O Si O Si O O Si O O O Si O O O O O Si Si O O Si O O O O O Si Si O O O O O O Si Si O Si O O O Si Si O O Si O O Si O Hf Hf O O O O O O O O O O O O Hf O O Hf Hf O O O Hf Hf O O Hf O Hf Hf O Hf Hf Hf Hf O O Hf O Hf O O O O O O O O O O Hf O O O O Hf Hf Hf Hf O O O O Hf O Hf O O Hf O O Na In O In Na O O O O In In O Na O O Na", "tags": "0100111100100001010001101111000100100000111011001000101111110001101011012121122222111221122212221112111211211122221211112111212221121222222121111111111111111111", "positions_angstrom": [[7.958, 3.794, 7.398], [6.371, 8.971, 9.813], [5.118, 6.359, 5.098], [9.864, 5.05, 5.847], [2.829, 9.735, 9.292], [0.778, 2.944, 9.541], [6.981, 8.183, 13.572], [5.664, 0.709, 11.092], [9.252, 0.925, 7.549], [0.346, 1.408, 5.416], [4.538, 5.575, 11.013], [6.62, 9.999, 7.412], [1.799, 3.466, 8.36], [5.679, 4.941, 7.186], [5.818, 0.955, 5.239], [1.525, 7.735, 11.195], [1.825, 1.175, 6.094], [6.938, 10.347, 10.564], [1.164, 7.209, 6.305], [4.845, 2.131, 5.789], [5.746, 4.946, 5.554], [6.018, 3.734, 9.446], [4.982, 3.15, 11.73], [1.703, 10.051, 6.099], [0.932, 1.553, 10.434], [6.055, 9.475, 13.369], [8.037, 6.216, 11.607], [7.105, 4.858, 11.454], [5.318, 7.782, 7.427], [0.31, 5.913, 6.879], [3.46, 8.271, 5.753], [10.253, 1.691, 11.649], [8.858, 8.914, 8.578], [5.643, 9.071, 8.361], [2.624, 8.931, 10.662], [2.117, 8.838, 8.178], [7.311, 4.863, 5.089], [4.976, 3.59, 5.037], [1.847, 2.175, 7.382], [2.095, 8.552, 6.579], [9.511, 7.52, 9.204], [0.495, 8.349, 12.324], [7.817, 0.685, 9.499], [9.296, 1.217, 5.92], [9.26, 5.869, 12.516], [3.279, 3.629, 8.99], [4.357, 10.012, 8.679], [9.771, 6.56, 7.904], [8.398, 6.765, 10.102], [6.4, 3.652, 7.87], [5.002, 7.804, 5.827], [8.697, 2.614, 5.344], [0.374, 7.827, 9.96], [8.28, 0.032, 5.37], [0.035, 0.289, 9.696], [8.143, 10.182, 11.701], [4.467, 5.945, 16.599], [9.17, 0.018, 8.86], [9.195, 0.751, 12.436], [1.993, 6.149, 10.673], [6.719, 10.214, 5.774], [3.318, 1.574, 5.516], [5.481, 2.404, 7.3], [10.033, 10.394, 13.548], [10.151, 8.73, 13.645], [8.514, 4.124, 5.901], [2.398, 0.774, 9.485], [6.064, 8.851, 5.15], [5.688, 4.391, 10.949], [8.583, 8.337, 13.886], [1.253, 4.799, 7.611], [3.113, 5.877, 11.86], [5.978, 2.497, 20.557], [8.565, 9.634, 18.244], [7.442, 2.494, 21.949], [2.111, 4.236, 18.338], [9.929, 4.194, 18.591], [0.725, 5.997, 20.56], [0.725, 9.501, 20.556], [0.728, 2.5, 20.566], [8.7, 9.51, 20.359], [3.489, 7.751, 22.315], [6.938, 9.178, 17.242], [7.359, 0.936, 18.23], [4.153, 1.221, 13.884], [6.295, 4.242, 22.379], [3.452, 9.511, 20.36], [0.732, 0.747, 17.086], [4.85, 2.547, 16.848], [3.487, 4.249, 22.326], [4.865, 7.745, 20.85], [7.447, 5.994, 21.948], [7.039, 4.202, 15.393], [1.05, 7.75, 22.368], [8.703, 2.498, 20.367], [4.859, 0.747, 20.849], [5.838, 4.426, 16.927], [2.115, 0.806, 18.534], [4.505, 9.529, 16.561], [10.109, 0.75, 20.851], [4.616, 0.681, 18.682], [5.621, 7.73, 16.676], [3.212, 9.484, 18.211], [6.3, 7.745, 22.375], [3.14, 5.997, 18.184], [5.818, 0.599, 16.935], [7.447, 9.498, 21.945], [3.268, 2.555, 18.193], [9.926, 0.769, 18.766], [1.997, 7.753, 18.398], [2.197, 5.997, 21.945], [5.974, 9.496, 20.56], [2.196, 2.498, 21.954], [8.735, 4.249, 22.322], [1.79, 2.464, 16.586], [1.043, 0.747, 22.378], [7.392, 4.019, 18.187], [1.82, 9.587, 16.687], [9.729, 6.044, 16.694], [6.868, 6.369, 17.506], [8.734, 0.746, 22.324], [9.557, 7.759, 18.632], [4.607, 4.316, 18.725], [8.585, 5.85, 18.27], [6.292, 0.747, 22.374], [9.609, 2.154, 16.644], [3.485, 0.75, 22.322], [1.046, 4.251, 22.38], [10.112, 7.75, 20.847], [8.613, 2.471, 18.336], [0.572, 7.797, 16.823], [10.111, 4.246, 20.854], [6.372, 7.407, 14.869], [8.702, 6.0, 20.363], [8.739, 7.751, 22.316], [3.454, 5.995, 20.363], [2.196, 9.502, 21.944], [3.452, 2.502, 20.368], [4.859, 4.243, 20.854], [1.736, 6.007, 16.573], [5.976, 5.993, 20.563], [0.623, 4.317, 16.684], [4.564, 7.774, 18.621], [6.895, 1.252, 15.399], [3.692, 9.346, 13.132], [6.137, 1.016, 13.409], [8.135, 1.818, 13.102], [3.282, 2.795, 13.114], [3.655, 5.862, 8.833], [2.863, 7.332, 12.498], [0.438, 8.074, 14.874], [9.826, 9.637, 16.779], [6.944, 7.267, 12.24], [8.477, 2.795, 14.943], [4.054, 1.986, 10.16], [2.694, 4.686, 12.874], [8.656, 5.952, 14.67], [10.267, 3.967, 14.898], [2.251, 1.942, 11.494], [0.273, 4.329, 12.57]]}, "run_times": ["melt and quench of 2 cells with the learned potential PET-MAD, 64 runs (160 atoms): 1,886 to 6,805 s each on 4 vCPUs (AMD EPYC, Intel Xeon).", "r²SCAN relaxation, 128 runs (160 atoms): 115 to 591 s each on 16 vCPUs (AMD EPYC, Intel Xeon).", "HSE06 single point, 4 runs (160 atoms): 429 to 851 s each on 16 vCPUs (AMD EPYC, Intel Xeon)."]}